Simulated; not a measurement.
{"formula": "Ba3CeMn2O9", "space_group": "P-3m1", "property": "refractive index and optical absorption", "method": {"name": "r²SCAN+U by independent particles, moved to HSE06's gap, without excitons, local fields, phonons or spin–orbit coupling", "program": "dft", "known_error": "We have no test on magnets, and in our tests on 54 other crystals with direct gaps over 1.2 eV, it missed the refractive index measured below the gap by 3% on average."}, "notes": ["In a magnet one shift for all transitions is crude, and those within an ion's own shell, which colour many such crystals, are missing. r²SCAN+U misplaces the f levels of Ce, so the transitions from or to them are unreliable.", "The onsets share the error of HSE06's gap. In our tests on 44 magnetic insulators of 3d metals, HSE06 missed the measured gap, mostly an edge of absorption, by 0.7 eV on average, and was usually too wide.", "The remaining notes are on the crystal's structure and ground state.", "In our tests on oxides, the gap in r²SCAN with a U missed measured ones by 0.5 eV on average, and was about as often too wide as too narrow.", "r²SCAN+U can choose the wrong magnetic order, or give one to a crystal that really has none."], "caution": "The crystal's structure or ground state is in some doubt; see the notes after the results.", "values": {"refractive_index_at_long_wavelengths": 2.4, "electronic_permittivity": 5.74, "refractive_index_at_589_nm": 2.56, "refractive_index_at_589_nm_by_polarisation": {"across c": 2.55, "along c": 2.59}, "birefringence_at_long_wavelengths": 0.024, "birefringence_at_589_nm": 0.037, "abbe_number": 9.4, "onset_of_direct_absorption_at_1_per_μm_eV": 3.04, "onset_above_band_gap_eV": 0.06, "onset_of_direct_absorption_at_10_per_μm_eV": 3.13, "direct_absorption_at_589_nm_per_μm": 0, "efficiency_of_an_ideal_solar_cell_0.5_μm_thick_by_direct_absorption_percent": 4.3}, "structure": {"cell": {"a": 5.733, "c": 7.106}, "sites": [["Ba", "1a", 0, 0, 0], ["Ba", "2d", "1/3", "2/3", 0.3122], ["Ce", "1b", 0, 0, 0.5], ["Mn", "2d", "1/3", "2/3", 0.8425], ["O", "3e", 0.5, 0, 0], ["O", "6i", 0.1791, 0.8209, 0.6855]], "relaxed_in": "r²SCAN+U (U = 1 eV on Ce and 1.7 eV on Mn)", "starting_structure": "a calculated one from the Alexandria database"}, "ground_state": {"method": "r²SCAN+U", "program": "dft", "energy_above_hull_meV_per_atom": 67, "magnetic_order": "antiferromagnetic"}, "notes_on_the_results": {"notes": ["Every transition is moved up by 1.15 eV, which makes the least direct gap 2.98 eV, as in HSE06. That is also its band gap.", "The transition across r²SCAN+U's least direct gap, at A, is weak: its Kane energy 2|p|²/m is 0.11 eV, as a mean over polarisations (0.17 across c and 0.00 along c). That is summed over the 2 transitions within about 0.03 eV of the lowest. The first transition at that point whose mean Kane energy is 1 eV or more lies 1.49 eV higher.", "The polarisations' onsets lie close together: their spread, from where one reaches 1 per μm to where all do, is 0.01 eV.", "Up to 10 eV, the mean ε₂, smoothed by 0.1 eV, has peaks of 7.7 at 3.7 eV, 8.5 at 5.5 eV and 4.3 at 8.6 eV.", "Sunlight (AM1.5G) offers 2.0 mA/cm² above the band gap of 2.98 eV, of which a film 500 nm thick on a mirror, with no reflection at its front, absorbs 1.7. With only the radiative loss of a perfect absorber with that gap, a film's efficiency would be 4.3%.", "The remaining notes are on the crystal's structure and ground state.", "Another structure of this formula, one built by analogy with a form of Ba₃ErMn₂O₉, in space group P6_3/mmc, lies 66 meV per atom below the crystal."]}, "run_times": {"this_property": ["HSE06 single point with band energies (15 atoms, 36 k-points, bands at 3 k-points, spin-polarised): 2.0 min on 16 vCPUs (Intel Xeon).", "r²SCAN+U single point with independent-particle optics, 2 runs (15 atoms, 243 k-points, spin-polarised): 37 s (1 k-point for the optics, 59 empty bands) and 14 min (82 empty bands, k·p interpolation between the k-points) on 16 vCPUs (Intel Xeon).", "Together these used 4.6 vCPU-hours."]}}